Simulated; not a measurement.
{"formula": "Cu2MgSiSe0.417S3.583", "space_group": "Pmn2_1", "property": "random alloy", "of": {"alloy": "Cu2MgSi(Se1-xSx)4", "x": 0.896}, "method": {"name": "r²SCAN on a special quasirandom cell of 96 atoms, at 0 K and without the entropy of mixing; the gap is HSE06's without spin–orbit coupling, self-consistent on one k-point, plus what a dense mesh adds in the end members, and with degenerate band edges averaged", "program": "The DFT code, and icet 4.0 for the arrangement", "known_error": "In our tests on 80 compounds of Cu or Ag, HSE06 missed the measured gap by 0.35 eV on average, and was usually too narrow; in 15 alloys, mostly of tetrahedral semiconductors, its bowing was 0.2 eV off on average."}, "notes": ["A point with no name holds a band edge of an end member, and in the alloy may lie on a valley's slope.", "The distances are means over each shared site's 4 nearest atoms.", "Se could take 3 kinds of site, and which it prefers wasn't sought.", "Coordinates of k are in the reciprocal axes of the conventional cell."], "values": {"band_gap_eV": 2.96, "band_gap_with_spin_orbit_eV": 2.95, "gap_type": "direct", "valence_top_at": "Γ", "conduction_bottom_at": "Γ", "gaps_to_the_conduction_edge_at_other_points_eV": {"near k = (0, 0, 0.39)": 3.19, "zone-boundary point k = (0, 0.5, 0)": 3.31, "near k = (0, 0, 0.22)": 3.36}, "bowing_at_this_x_eV": 0.09, "end_members_gaps_in_this_structure_eV": {"Cu2MgSiSe4": 2.1, "Cu2MgSiS4": 3.07}, "mixing_energy_meV_per_atom": 2.6, "interaction_parameter_eV_per_shared_site": 0.056, "formation_energy_eV_per_atom": -0.823, "density_g_per_cm3": 3.58, "volume_Å3_per_atom": 18.95, "volume_above_vegards_law_percent": -0.1, "mean_nearest_neighbour_distances_Å": {"Cu–Se": 2.42, "Cu–S": 2.3, "Mg–Se": 2.56, "Mg–S": 2.46, "Si–Se": 2.27, "Si–S": 2.15}}, "structure": {"cell": {"a": 7.585, "b": 6.444, "c": 6.204}, "sites": [["Cu", "4b", 0.2482, 0.1773, 0], ["Mg", "2a", 0, 0.3447, 0.4908], ["Si", "2a", 0, 0.6776, 0.9928], [{"Se": 0.104, "S": 0.896}, "2a", 0, 0.3582, 0.8897], [{"Se": 0.104, "S": 0.896}, "2a", 0, 0.6952, 0.34], [{"Se": 0.104, "S": 0.896}, "4b", 0.2289, 0.8381, 0.8696]], "relaxed_in": "r²SCAN", "starting_structure": "one between the relaxed Cu2MgSiSe4 and Cu2MgSiS4, both begun in the structure of Cu2MgSiSe4, which is a measured one from the Crystallography Open Database"}, "ground_state": {"method": "r²SCAN", "program": "dft", "energy_above_hull_meV_per_atom": 8}, "notes_on_the_results": {"notes": ["Among measured and predicted phases the hull is of Mg2SiS4 (Pnma), Cu3SiS4 (I-42m), Cu3SiSe4 (I-42m) and Cu, and lies 5 meV per atom below the end members in this structure, from which the mixing energy is taken.", "The structure is the supercell's average, in Cu2MgSiSe4's symmetry, and the atoms lie up to 0.18 Å from its sites. A learned potential took the relaxation's first steps, and DFT finished it.", "The formation energy is relative to fcc Cu, hcp Mg, diamond Si, orthorhombic S₈ and trigonal Se."]}, "run_times": {"this_property": ["r²SCAN single point, 2 runs (16 atoms): 31 s (120 k-points) and 72 s (36 k-points, spin-polarised) on 4 vCPUs.", "r²SCAN relaxation (16 atoms, 36 k-points, 5 steps): 42 s on 4 vCPUs (Intel Xeon 6975P-C).", "r²SCAN single point with band energies (16 atoms, 36 k-points, bands at 66 k-points): 22 s on 16 vCPUs (AMD EPYC).", "r²SCAN single point with band energies (16 atoms, 36 k-points, bands at 4 k-points): 26 s on 4 vCPUs (Intel Xeon 6975P-C).", "The learned potential PET-MAD, first guess at the structure, which DFT may not use (16 atoms): 21 s on 4 vCPUs (Intel Xeon).", "r²SCAN single point, 4 runs (16 atoms): from 31 s (36 k-points, spin-polarised) to 44 s (48 k-points) on 4 vCPUs (Intel Xeon), summing to 2.5 min.", "r²SCAN relaxation (16 atoms, 36 k-points, 5 steps): 23 s on 4 vCPUs (Intel Xeon).", "r²SCAN relaxation (96 atoms, 2×2×2 k-mesh, 4 steps): 1.9 min on 16 vCPUs (Intel Xeon).", "r²SCAN single point with band energies, 2 runs: 18 s (16 atoms, 36 k-points, bands at 72 k-points) and 80 s (96 atoms, 1 k-point, bands at 4 k-points) on 16 vCPUs (Intel Xeon).", "r²SCAN single point with band energies, 3 runs (16 atoms, bands at 4 k-points): from 13 s to 24 s (both of those: 6 k-points) on 4 vCPUs (Intel Xeon), summing to 55 s.", "The learned potential PET-MAD, relaxations of the shaken end members, with the choice of their supercell (96 atoms): 53 s on 4 vCPUs (AMD EPYC).", "HSE06 single point with band energies, 4 runs (16 atoms, bands at 4 k-points): from 31 s (6 k-points) to 82 s (54 k-points) on 16 vCPUs (Intel Xeon), summing to 3.5 min.", "icet and the learned potential PET-MAD, search for a special quasirandom structure, and its relaxation to start DFT from (96 atoms): 57 s on 4 vCPUs (Intel Xeon).", "r²SCAN+SOC single point with band energies, 2 runs (16 atoms, 6 k-points, bands at 4 k-points): 42 to 61 s each on 4 vCPUs (Intel Xeon).", "HSE06 single point with unfolded bands (96 atoms, 1 k-point, bands at 4 k-points): 35 min on 16 vCPUs (Intel Xeon).", "Together these used 12 vCPU-hours.", "Its runs, timed or not, include those on its pure end members."]}}